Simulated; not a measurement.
{"formula": "CuMg3O4", "space_group": "Cmmm", "property": "phonon spectrum", "method": {"name": "harmonic phonons by finite displacements in r²SCAN", "program": "Our DFT code for the forces and phonopy 4.13 for the interpolation, with our own scripts for the force constants and sums", "known_error": "In our tests of r²SCAN, 11 of 136 crystals with a measured structure had an imaginary mode, and in 7 crystals whose lowest mode was at 20i to 73i cm⁻¹, VASP's lay within 9 cm⁻¹ of it."}, "notes": ["The force constants are from frozen waves at 8 distinct wavevectors, on a superlattice that is at least 11 Å across.", "The LO–TO splitting is from Born charges and ε∞ found by perturbation theory in our DFT code with PBEsol+U, on the crystal as relaxed in PBEsol+U, with a U of 7 eV on Cu, so the longitudinal modes and the highest frequency are less sure than the rest.", "The optical frequencies at Γ are without the shift of the longitudinal modes.", "The zone's boundary is listed only where a wave doubles the cell.", "The dispersion's lines are in the reciprocal axes of the conventional cell, and run from Γ up to the wave that doubles the primitive cell. A point with * is interpolated, which is least sure for the lowest branches, and can make a real mode imaginary. At ζ = 0 the longitudinal modes have their shift for that direction. A mode with * that lies below the lowest calculated one may be the interpolation's own error.", "A negative frequency is an imaginary one.", "Wavevectors q are in the reciprocal axes of the conventional cell. After ≡ comes the shortest equivalent one.", "The remaining notes are on the crystal's structure and ground state.", "r²SCAN can choose the wrong magnetic order, or give one to a crystal that really has none."], "caution": "Some of these results are doubtful; see the notes after them.", "structure": {"cell": {"a": 6.068, "b": 8.168, "c": 3.023}, "sites": [["Cu", "2a", 0, 0, 0], ["Mg", "2b", 0.5, 0, 0], ["Mg", "4f", 0.25, 0.25, 0.5], ["O", "4h", 0.267, 0, 0.5], ["O", "4i", 0, 0.2416, 0]], "relaxed_in": "r²SCAN", "starting_structure": "a calculated one from the Alexandria database"}, "values": {"has_imaginary_modes": true, "most_imaginary_frequency_cm-1": -117, "most_imaginary_at": "q = (1/2, 1/2, 0)", "highest_frequency_cm-1": 685, "optical_frequencies_at_gamma_cm-1": [122, 158, 213, 244, 246, 266, 280, 325, 359, 366, 366, 371, 386, 409, 423, 450, 488, 504, 559, 581, 585], "highest_longitudinal_frequency_at_gamma_cm-1": 685, "frequencies_at_zone_boundary_cm-1": {"q = (1/2, 1/2, 0)": [-117, 118, 146, 176, 203, 221, 240, 304, 314, 320, 324, 351, 363, 366, 371, 403, 408, 422, 445, 458, 542, 575, 625, 650], "q = (0, 0, 1/2)": [83, 156, 189, 224, 243, 298, 318, 332, 345, 351, 352, 387, 389, 398, 453, 456, 466, 467, 481, 501, 504, 525, 528, 553], "q = (1, 0, 0) ≡ (0, 1, 0)": [115, 126, 166, 204, 208, 222, 228, 253, 292, 306, 333, 342, 370, 370, 376, 391, 405, 408, 483, 523, 526, 555, 593, 629], "q = (1, 0, 1/2)": [134, 158, 161, 205, 237, 258, 268, 280, 293, 325, 356, 375, 380, 380, 416, 419, 460, 494, 512, 521, 522, 523, 560, 579], "q = (1/2, 1/2, 1/2)": [163, 169, 212, 261, 268, 292, 298, 317, 346, 356, 376, 377, 385, 394, 428, 430, 444, 454, 455, 469, 542, 548, 548, 556]}, "dispersion_cm-1": {"(ζ, 0, 0)": {"ζ = 0": [0, 0, 0, 122, 158, 218, 244, 246, 274, 280, 325, 366, 366, 371, 386, 409, 423, 450, 474, 504, 559, 581, 585, 620], "ζ = 1/4*": [-108, 73, 108, 126, 207, 224, 237, 241, 288, 300, 335, 354, 360, 379, 387, 410, 424, 438, 459, 490, 556, 590, 595, 621], "ζ = 5/12*": [-119, 120, 127, 160, 226, 231, 231, 238, 313, 324, 339, 346, 356, 381, 387, 389, 415, 435, 449, 483, 548, 597, 602, 621], "ζ = 1/2*": [-114, 128, 142, 174, 221, 237, 239, 239, 325, 328, 329, 352, 362, 374, 379, 391, 402, 427, 459, 482, 544, 599, 603, 621], "ζ = 3/4*": [-32, 131, 174, 194, 211, 230, 250, 274, 277, 300, 348, 357, 365, 370, 379, 385, 395, 411, 483, 494, 531, 582, 598, 625], "ζ = 1": [115, 126, 166, 204, 208, 222, 228, 253, 292, 306, 333, 342, 370, 370, 376, 391, 405, 408, 483, 523, 526, 555, 593, 629]}, "(0, ζ, 0)": {"ζ = 0": [0, 0, 0, 122, 158, 213, 245, 246, 266, 280, 325, 359, 366, 370, 371, 386, 409, 423, 488, 492, 559, 581, 585, 685], "ζ = 1/4*": [55, 56, 96, 116, 156, 210, 246, 248, 261, 275, 329, 358, 367, 373, 386, 399, 411, 422, 469, 481, 565, 577, 586, 681], "ζ = 1/2*": [105, 108, 109, 154, 177, 211, 251, 252, 255, 261, 335, 357, 370, 382, 387, 416, 422, 432, 441, 463, 568, 573, 582, 667], "ζ = 3/4*": [111, 126, 148, 178, 211, 219, 243, 252, 261, 294, 340, 340, 371, 374, 388, 407, 411, 411, 472, 484, 554, 566, 580, 646], "ζ = 1": [115, 126, 166, 204, 208, 222, 228, 253, 292, 306, 333, 342, 370, 370, 376, 391, 405, 408, 483, 523, 526, 555, 593, 629]}, "(0, 0, ζ)": {"ζ = 0": [0, 0, 0, 122, 169, 213, 244, 246, 266, 290, 325, 359, 366, 371, 386, 409, 418, 450, 488, 504, 559, 581, 585, 615], "ζ = 1/8*": [-66, 73, 106, 189, 196, 225, 248, 264, 287, 317, 348, 353, 363, 378, 389, 401, 432, 446, 472, 499, 552, 576, 579, 615], "ζ = 1/4*": [-50, 142, 160, 195, 241, 260, 262, 302, 338, 347, 363, 372, 392, 395, 397, 405, 433, 439, 458, 492, 533, 558, 562, 609], "ζ = 3/8*": [52, 173, 182, 198, 242, 288, 325, 327, 337, 339, 349, 384, 403, 407, 428, 438, 445, 451, 489, 496, 505, 528, 541, 584], "ζ = 1/2": [83, 156, 189, 224, 243, 298, 318, 332, 345, 351, 352, 387, 389, 398, 453, 456, 466, 467, 481, 501, 504, 525, 528, 553]}}, "density_of_states": {"bin_width_cm-1": 40, "percent_of_modes": [0, 1, 1, 5, 6, 6, 8, 8, 10, 14, 12, 8, 4, 7, 6, 2, 1], "percent_imaginary": 0.6}, "mean_frequency_cm-1": null, "zero_point_energy_meV_per_atom": null, "vibrational_entropy_J_per_K_mol_atoms": null, "isochoric_heat_capacity_J_per_K_mol_atoms": null}, "ground_state": {"method": "r²SCAN", "program": "our DFT code", "energy_above_hull_meV_per_atom": 64, "magnetic_order": "antiferromagnetic"}, "notes_on_the_results": {"notes": ["There are imaginary modes at 1 of the 8 wavevectors that were calculated. The lowest calculated mode is 117i cm⁻¹ at q = (1/2, 1/2, 0). It has 74% of its kinetic energy on O and 26% on Mg, and moves the atoms mostly along c. O moves furthest. So the crystal would distort at 0 K, unless zero-point motion prevents it. Heat can make such a structure stable, which harmonic phonons can't show.", "The sums over the modes don't count as values, since they need every mode to be real. With every imaginary mode, which is 0.6% of all, taken as a real one of the same size, the sums over the zone give a mean frequency of 364 cm⁻¹, a zero-point energy of 67.6 meV per atom, and at 298 K an entropy of 16.4 and a heat capacity of 19.1 J/(K·mol of atoms).", "The forces are those of its calculated antiferromagnetic order at 0 K.", "The remaining notes are on the crystal's structure and ground state.", "Another structure of this formula, one from the Materials Project in space group Pm-3m, lies 33 meV per atom below the crystal.", "Without a U, the gap in r²SCAN of a compound with moments on an open d shell can be several times too narrow."]}, "run_times": {"this_property": ["Our DFT code, r²SCAN single point, 55 runs (spin-polarised): from 17 s (16 atoms, 384 k-points) to 3.5 min (64 atoms, 96 k-points) on 16 vCPUs, summing to 74 min.", "Our DFT code, PBEsol+U single point, 5 runs (16 atoms, spin-polarised): from 6 s (36 k-points, light settings) to 17 s (264 k-points) on 4 vCPUs (AMD EPYC), summing to 49 s.", "Our DFT code, PBEsol+U search for the lowest filling of the orbitals, 2 runs (16 atoms, 20 k-points, spin-polarised, light settings): 6 to 25 s each on 4 vCPUs (AMD EPYC).", "Our DFT code, PBEsol+U relaxation (16 atoms, 60 k-points, spin-polarised, 6 steps): 18 s on 4 vCPUs (AMD EPYC).", "Our DFT code, PBEsol+U single point with band energies (16 atoms, 264 k-points, bands at 103 k-points, spin-polarised): 9 s on 16 vCPUs (AMD EPYC).", "Our DFT code, PBEsol+U single point with band energies, 2 runs (16 atoms, 264 k-points, spin-polarised): 13 s (bands at 16 k-points) and 17 s (bands at 13 k-points) on 4 vCPUs (AMD EPYC).", "Our DFT code, PBEsol+U DFPT permittivity and Born charges with their ground state (16 atoms, 144 k-points, 576-point k-mesh for the field's response in a reduced basis, spin-polarised): 2.9 min on 16 vCPUs (AMD EPYC).", "phonopy, phonon spectrum and thermal properties from given force constants (8 atoms): 3 s on 4 vCPUs (Intel Xeon).", "phonopy, phonon density of states from given force constants (8 atoms): 2 s on 4 vCPUs (Intel Xeon).", "phonopy, phonon dispersion from given force constants (8 atoms): 2 s on 4 vCPUs (Intel Xeon).", "Together these used 21 vCPU-hours."]}}